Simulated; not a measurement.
{"formula": "LiTl3Np2Te6", "space_group": "C2/m", "property": "Mössbauer parameters", "of": {"nucleus": "237Np"}, "method": {"name": "r²SCAN+rVV10", "program": "dft", "known_error": "In our tests its isomer shifts missed 6 measured ones by 6 mm/s on average, of a range of 92."}, "notes": ["The parameters are for atoms at rest. They are calculated with harder PAW data than usual. Velocities are for the γ ray of 59.54 keV. The coupling is eQVzz, for the ground level's tabulated quadrupole moment Q of +3886 mb (Stone, IAEA, INDC(NDS)-0833, 2021).", "The isomer shift is against NpAl₂, from the density at the nucleus by a straight line that is fitted to the measured shifts of 6 sites. So few sites, of which only one is in a metal, make the known error itself unsure. The one of Np(VI) was missed by 16 mm/s when it was left out of the fit. We haven't compared this nucleus's calculated couplings with measured ones.", "Spin–orbit coupling is left out, which can move the gradients at and beside Tl, Np and Te. In our tests it moved some heavy elements' by next to nothing, and Bi's in Bi₂Se₃ by over half.", "The gradients are those of the magnetic state, whose order, uneven filling of the orbitals or slight distortion can give a site a gradient or an asymmetry that the structure's symmetry forbids.", "The remaining notes are on the crystal's structure and ground state.", "A partly filled 5f shell has several states in r²SCAN, and a calculation can end in one that is up to 0.1 eV per atom above the lowest, with another gap and another ranking of the magnetic orders.", "The ground state's moments on neptunium are the spins alone, without the orbital moments that spin–orbit coupling brings. The real moments on neptunium, and their order, may be quite different, or they may vanish.", "With moments on an open 5f shell, the gap in r²SCAN+rVV10 was typically one to two thirds of HSE06's in our tests, both without spin–orbit coupling, which may narrow them.", "With spin–orbit coupling a gap in r²SCAN+rVV10 is usually too narrow, so it needn't be nearer the real one than the gap without.", "r²SCAN+rVV10 can choose the wrong magnetic order, or give one to a crystal that really has none."], "values": {"sites": {"Np": {"isomer_shift_mm_per_s": 4, "quadrupole_coupling_mm_per_s": null}}}, "structure": {"cell": {"a": 7.632, "b": 13.215, "c": 8.423, "beta": 107.44}, "sites": [["Li", "2a", 0, 0, 0], ["Tl", "2d", 0, 0.5, 0.5], ["Tl", "4h", 0, 0.1644, 0.5], ["Np", "4g", 0, 0.3328, 0], ["Te", "4i", 0.2682, 0, 0.7901], ["Te", "8j", 0.2428, 0.1705, 0.2174]], "relaxed_in": "r²SCAN+rVV10", "starting_structure": "a calculated one from the Alexandria database"}, "ground_state": {"method": "r²SCAN+rVV10", "program": "dft", "energy_above_hull_meV_per_atom": 49, "magnetic_order": "antiferromagnetic"}, "notes_on_the_results": {"notes": ["At Np the calculation gives a quadrupole coupling eQVzz of +2.67 mm/s, from Vzz = +1.36 along c and η = 0.19, with Vzz in 10²¹ V/m².", "No quadrupole coupling is given as a value, since the f shell may be partly filled, and this calculation can't be relied on for which of its orbitals are filled.", "No hyperfine field is given, since at Np it usually comes mostly from the 5f electrons' orbital moment, which needs spin–orbit coupling."]}, "run_times": {"this_property": ["r²SCAN+rVV10 single point with electric field gradients (12 atoms, 100 k-points, spin-polarised, 800 eV cutoff): 3.8 min on 16 vCPUs (AMD EPYC)."]}}